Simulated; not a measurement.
{"film": "amorphous In–Ga–Zn oxide (In:Ga:Zn = 1:3:2)", "defect": "an oxygen vacancy", "method": "Plane-wave PAW DFT in VASP 6.6.1, with the potentials In_d, Ga_d_GW, Zn, O and H, at 450 eV, in a periodic amorphous cell of about 72 metal atoms, made self-consistent at the one k-point (¼, ¼, ¼). Each run begins with a rough one in PBEsol, which in a charged cell gives a BRMIX warning, as it starts from neutral atoms. Every run is a single point at a structure that r²SCAN relaxed in our DFT code, in a cell that a learned potential had quenched. A defect's structure is a minimum from a search about one site. It needn't be the lowest there, nor its charge the stable one. The cell has one defect for about 100 O, and a uniform background cancels any charge. Its O are matched to the perfect film's by the least movement, which also names any vacant site, and a distance from the defect is from the nearest of that site and its H. The O K edge is the absorption of X-rays by one O's 1s electron, in the dipole approximation, as the mean of three polarisations. The cell is made self-consistent, without spin, with a whole 1s electron or half of one taken from that O and from the cell, in the meta-GGA r²SCAN or LAK. With that density held, the empty levels are found at four special k-points. A line's energy is its level, plus the cost in total energy of the whole hole in the same functional, plus one constant for each method, which puts crystalline ZnO's highest peak at 537.6 eV, the median of seven published spectra, which span 1.1 eV. Lines are Gaussians, 1 eV wide at half height, and there are no vibrations or excitations of a second electron. Everything is for 528 to 548 eV. The edge is where the cross-section first reaches 0.25 Mb, the mean energy is weighted by it, and a peak is a maximum that stands out by 3% of the highest. An initial-state shift is the depth of r²SCAN's 1s level with no hole, less the mean in the perfect cell. For that, the levels of the half of the atoms that lie furthest from the defect are aligned with the perfect cell's. The O is the hydroxyl's, or at a vacancy the one within 4 Å whose level the vacancy changes most, up or down. It's compared with the O at the same site of the perfect film. A film's spectrum would be the mean over all its O. In, Ga and Zn count as bonded to O within 2.65, 2.35 and 2.5 Å, and to H within 2.45, 2.2 and 2.25, and H to O within 1.3. Sites with no such form, which can be most of them, give no value. Two sites that lead to one form count once, and a quantity is over those that have it in all its methods.", "film's_making": "The film is modelled by 8 cubic, periodic and stoichiometric cells of 168 atoms, with no surface and no hydrogen of their own. A learned potential cooled each from a melt, at 10 K/ps from 1,900 to 700 K, at no pressure. r²SCAN relaxed the cells to zero pressure, though a cube keeps a shear stress of about 1 GPa, and aged them: it put a vacancy (neutral, and +2) or a proton at each O, or a hydride beside each metal atom, relaxed, undid that and relaxed again, and kept any form that was over 0.04 eV lower with no O–O or metal–metal bond. A wider search can still find lower ones. A sputtered or ALD film isn't made so, and its structure may differ.", "known_errors": "At three sites in r²SCAN with a whole hole, a 3×3×3 mesh in place of the four k-points changed the cross-section by 1% on average, and moved the edge and peaks by at most 0.1 eV, though a faint peak can come or go. No larger cell was tried, and no second code has repeated a spectrum.", "lab_check": "Six measured peaks of crystalline β-Ga₂O₃, In₂O₃ and Mg(OH)₂ were compared with our nearest ones. On the scale that we had fixed beforehand, from the highest peaks of ZnO and MgO, r²SCAN's with a whole hole were 1.0 eV off on average, or 30% of the peaks' spacing, which misses our bar of 15%. That matched different peaks of MgO, so after seeing the spectra we set the scale here on ZnO alone. On it the miss is 0.5 eV (15%) with a whole hole in either functional, which is no fresh test. Half a hole does as well on the oxides, but gives no separate first peak in the hydroxide. The heights weren't checked, and we found no measured spectrum of a film like these or of a defect.", "summary_of": "O K edges", "density_g/cm³": 5.48, "cells": 8, "the change from the perfect film in the edge of the most changed O within 4 Å at charge +2, in eV": {"values": 33, "how_many_of_those_are_of_a_form_that": {"leaves a lasting rearrangement of the film": 11, "lies over another that a wider search found at its site": 5}, "mean": {"r²SCAN, whole hole": -0.13, "r²SCAN, half a hole": -0.19, "LAK, whole hole": -0.17}, "standard_deviation": {"r²SCAN, whole hole": 0.55, "r²SCAN, half a hole": 0.53, "LAK, whole hole": 0.55}, "least": {"r²SCAN, half a hole": -1.2}, "most": {"r²SCAN, whole hole": 0.81, "r²SCAN, half a hole": 0.75, "LAK, whole hole": 0.75}, "mean_by_the_atom's_neighbours,_or_for_a_hydroxyl's_H_by_its_O's": {"Ga2Zn (5 values)": {"r²SCAN, whole hole": -0.46, "r²SCAN, half a hole": -0.48, "LAK, whole hole": -0.54}, "Ga3 (3 values)": {"r²SCAN, whole hole": -0.14, "r²SCAN, half a hole": -0.11, "LAK, whole hole": -0.19}, "InGa2 (5 values)": {"r²SCAN, whole hole": -0.28, "r²SCAN, half a hole": -0.47, "LAK, whole hole": -0.3}, "InGa2Zn (6 values)": {"r²SCAN, whole hole": 0.24, "r²SCAN, half a hole": 0.17, "LAK, whole hole": 0.2}, "InGaZn (3 values)": {"r²SCAN, whole hole": -0.73, "r²SCAN, half a hole": -0.7, "LAK, whole hole": -0.7}, "InGaZn2 (3 values)": {"r²SCAN, whole hole": 0.03, "r²SCAN, half a hole": -0.02, "LAK, whole hole": -0.03}}}, "the change from the perfect film in the edge of the most changed O within 4 Å at charge 0, in eV": {"values": 32, "how_many_of_those_are_of_a_form_that": {"lies over another that a wider search found at its site": 1, "leaves a lasting rearrangement of the film": 2}, "mean": {"r²SCAN, whole hole": -0.19, "r²SCAN, half a hole": -0.3, "LAK, whole hole": -0.2}, "standard_deviation": {"r²SCAN, whole hole": 0.34, "r²SCAN, half a hole": 0.41, "LAK, whole hole": 0.34}, "least": {"r²SCAN, whole hole": -0.74, "r²SCAN, half a hole": -1.1, "LAK, whole hole": -0.74}, "most": {"r²SCAN, whole hole": 0.4, "r²SCAN, half a hole": 0.29, "LAK, whole hole": 0.36}, "mean_by_the_atom's_neighbours,_or_for_a_hydroxyl's_H_by_its_O's": {"Ga2Zn (10 values)": {"r²SCAN, whole hole": -0.1, "r²SCAN, half a hole": -0.27, "LAK, whole hole": -0.12}, "GaZn3 (5 values)": {"r²SCAN, whole hole": -0.07, "r²SCAN, half a hole": -0.12, "LAK, whole hole": -0.08}, "InGa2 (3 values)": {"r²SCAN, whole hole": -0.4, "r²SCAN, half a hole": -0.58, "LAK, whole hole": -0.4}, "InGa2Zn (4 values)": {"r²SCAN, whole hole": -0.5, "r²SCAN, half a hole": -0.66, "LAK, whole hole": -0.5}, "InGaZn (3 values)": {"r²SCAN, whole hole": -0.13, "r²SCAN, half a hole": -0.07, "LAK, whole hole": -0.15}}}, "the change from the perfect film in the mean energy of the most changed O within 4 Å at charge +2, in eV": {"values": 33, "how_many_of_those_are_of_a_form_that": {"leaves a lasting rearrangement of the film": 11, "lies over another that a wider search found at its site": 5}, "mean": {"r²SCAN, whole hole": -0.11, "r²SCAN, half a hole": -0.16, "LAK, whole hole": -0.13}, "standard_deviation": {"r²SCAN, whole hole": 0.25, "r²SCAN, half a hole": 0.26, "LAK, whole hole": 0.25}, "least": {"r²SCAN, whole hole": -0.66, "r²SCAN, half a hole": -0.78, "LAK, whole hole": -0.67}, "most": {"r²SCAN, whole hole": 0.44, "r²SCAN, half a hole": 0.47, "LAK, whole hole": 0.43}, "mean_by_the_atom's_neighbours,_or_for_a_hydroxyl's_H_by_its_O's": {"Ga2Zn (5 values)": {"r²SCAN, whole hole": -0.09, "r²SCAN, half a hole": -0.15, "LAK, whole hole": -0.1}, "Ga3 (3 values)": {"r²SCAN, whole hole": -0.01, "r²SCAN, half a hole": -0.06, "LAK, whole hole": -0.03}, "InGa2 (5 values)": {"r²SCAN, whole hole": -0.02, "r²SCAN, half a hole": -0.08, "LAK, whole hole": -0.02}, "InGa2Zn (6 values)": {"r²SCAN, whole hole": -0.21, "r²SCAN, half a hole": -0.24, "LAK, whole hole": -0.22}, "InGaZn (3 values)": {"r²SCAN, whole hole": -0.03, "r²SCAN, half a hole": -0.14, "LAK, whole hole": -0.06}, "InGaZn2 (3 values)": {"r²SCAN, whole hole": -0.06, "r²SCAN, half a hole": -0.1, "LAK, whole hole": -0.09}}}, "the change from the perfect film in the mean energy of the most changed O within 4 Å at charge 0, in eV": {"values": 32, "how_many_of_those_are_of_a_form_that": {"lies over another that a wider search found at its site": 1, "leaves a lasting rearrangement of the film": 2}, "mean": {"r²SCAN, whole hole": 0.02, "r²SCAN, half a hole": -0.04, "LAK, whole hole": 0.01}, "standard_deviation": {"r²SCAN, whole hole": 0.21, "r²SCAN, half a hole": 0.25, "LAK, whole hole": 0.21}, "least": {"r²SCAN, whole hole": -0.41, "r²SCAN, half a hole": -0.63, "LAK, whole hole": -0.42}, "most": {"r²SCAN, whole hole": 0.51, "r²SCAN, half a hole": 0.47, "LAK, whole hole": 0.48}, "mean_by_the_atom's_neighbours,_or_for_a_hydroxyl's_H_by_its_O's": {"Ga2Zn (10 values)": {"r²SCAN, whole hole": 0.12, "r²SCAN, half a hole": 0.1, "LAK, whole hole": 0.11}, "GaZn3 (5 values)": {"r²SCAN, whole hole": 0.06, "r²SCAN, half a hole": -0.01, "LAK, whole hole": 0.06}, "InGa2 (3 values)": {"r²SCAN, whole hole": -0.23, "r²SCAN, half a hole": -0.32, "LAK, whole hole": -0.23}, "InGa2Zn (4 values)": {"r²SCAN, whole hole": -0.05, "r²SCAN, half a hole": -0.14, "LAK, whole hole": -0.05}, "InGaZn (3 values)": {"r²SCAN, whole hole": 0.1, "r²SCAN, half a hole": 0.07, "LAK, whole hole": 0.09}}}, "the edge of the most changed O within 4 Å at charge +2, in eV": {"values": 33, "how_many_of_those_are_of_a_form_that": {"leaves a lasting rearrangement of the film": 11, "lies over another that a wider search found at its site": 5}, "mean": {"r²SCAN, whole hole": 532.16, "r²SCAN, half a hole": 532.1, "LAK, whole hole": 532.07}, "standard_deviation": {"r²SCAN, whole hole": 0.5, "r²SCAN, half a hole": 0.54, "LAK, whole hole": 0.5}, "least": {"r²SCAN, whole hole": 531.2, "r²SCAN, half a hole": 531.11, "LAK, whole hole": 531.05}, "most": {"r²SCAN, whole hole": 533.18, "r²SCAN, half a hole": 533.27, "LAK, whole hole": 533.11}, "mean_by_the_atom's_neighbours,_or_for_a_hydroxyl's_H_by_its_O's": {"Ga2Zn (5 values)": {"r²SCAN, whole hole": 531.99, "r²SCAN, half a hole": 532.07, "LAK, whole hole": 531.86}, "Ga3 (3 values)": {"r²SCAN, whole hole": 532.41, "r²SCAN, half a hole": 532.43, "LAK, whole hole": 532.31}, "InGa2 (5 values)": {"r²SCAN, whole hole": 532.06, "r²SCAN, half a hole": 531.88, "LAK, whole hole": 531.98}, "InGa2Zn (6 values)": {"r²SCAN, whole hole": 532.36, "r²SCAN, half a hole": 532.27, "LAK, whole hole": 532.29}, "InGaZn (3 values)": {"r²SCAN, whole hole": 531.63, "r²SCAN, half a hole": 531.56, "LAK, whole hole": 531.58}, "InGaZn2 (3 values)": {"r²SCAN, whole hole": 532.31, "r²SCAN, half a hole": 532.21, "LAK, whole hole": 532.19}}}, "the edge of the most changed O within 4 Å at charge 0, in eV": {"values": 32, "how_many_of_those_are_of_a_form_that": {"lies over another that a wider search found at its site": 1, "leaves a lasting rearrangement of the film": 2}, "mean": {"r²SCAN, whole hole": 532.27, "r²SCAN, half a hole": 532.19, "LAK, whole hole": 532.18}, "standard_deviation": {"r²SCAN, whole hole": 0.37, "r²SCAN, half a hole": 0.45, "LAK, whole hole": 0.38}, "least": {"r²SCAN, whole hole": 531.5, "r²SCAN, half a hole": 531.34, "LAK, whole hole": 531.41}, "most": {"r²SCAN, whole hole": 532.98, "r²SCAN, half a hole": 533.04, "LAK, whole hole": 532.9}, "mean_by_the_atom's_neighbours,_or_for_a_hydroxyl's_H_by_its_O's": {"Ga2Zn (10 values)": {"r²SCAN, whole hole": 532.37, "r²SCAN, half a hole": 532.36, "LAK, whole hole": 532.27}, "GaZn3 (5 values)": {"r²SCAN, whole hole": 532.12, "r²SCAN, half a hole": 532.03, "LAK, whole hole": 532.02}, "InGa2 (3 values)": {"r²SCAN, whole hole": 531.95, "r²SCAN, half a hole": 531.83, "LAK, whole hole": 531.88}, "InGa2Zn (4 values)": {"r²SCAN, whole hole": 532.24, "r²SCAN, half a hole": 531.99, "LAK, whole hole": 532.17}, "InGaZn (3 values)": {"r²SCAN, whole hole": 532.02, "r²SCAN, half a hole": 531.97, "LAK, whole hole": 531.92}}}, "the mean energy of the most changed O within 4 Å at charge +2, in eV": {"values": 33, "how_many_of_those_are_of_a_form_that": {"leaves a lasting rearrangement of the film": 11, "lies over another that a wider search found at its site": 5}, "mean": {"r²SCAN, whole hole": 538.55, "r²SCAN, half a hole": 538.86, "LAK, whole hole": 538.51}, "standard_deviation": {"r²SCAN, whole hole": 0.24, "r²SCAN, half a hole": 0.28, "LAK, whole hole": 0.24}, "least": {"r²SCAN, whole hole": 538.11, "r²SCAN, half a hole": 538.44, "LAK, whole hole": 538.08}, "most": {"r²SCAN, whole hole": 539.07, "r²SCAN, half a hole": 539.51, "LAK, whole hole": 539.06}, "mean_by_the_atom's_neighbours,_or_for_a_hydroxyl's_H_by_its_O's": {"Ga2Zn (5 values)": {"r²SCAN, whole hole": 538.55, "r²SCAN, half a hole": 538.9, "LAK, whole hole": 538.51}, "Ga3 (3 values)": {"r²SCAN, whole hole": 538.61, "r²SCAN, half a hole": 539.01, "LAK, whole hole": 538.58}, "InGa2 (5 values)": {"r²SCAN, whole hole": 538.53, "r²SCAN, half a hole": 538.83, "LAK, whole hole": 538.49}, "InGa2Zn (6 values)": {"r²SCAN, whole hole": 538.53, "r²SCAN, half a hole": 538.84, "LAK, whole hole": 538.5}, "InGaZn (3 values)": {"r²SCAN, whole hole": 538.39, "r²SCAN, half a hole": 538.62, "LAK, whole hole": 538.32}, "InGaZn2 (3 values)": {"r²SCAN, whole hole": 538.47, "r²SCAN, half a hole": 538.76, "LAK, whole hole": 538.4}}}, "the mean energy of the most changed O within 4 Å at charge 0, in eV": {"values": 32, "how_many_of_those_are_of_a_form_that": {"lies over another that a wider search found at its site": 1, "leaves a lasting rearrangement of the film": 2}, "mean": {"r²SCAN, whole hole": 538.68, "r²SCAN, half a hole": 539.0, "LAK, whole hole": 538.64}, "standard_deviation": {"r²SCAN, whole hole": 0.21, "r²SCAN, half a hole": 0.22, "LAK, whole hole": 0.21}, "least": {"r²SCAN, whole hole": 538.27, "r²SCAN, half a hole": 538.56, "LAK, whole hole": 538.25}, "most": {"r²SCAN, whole hole": 539.21, "r²SCAN, half a hole": 539.47, "LAK, whole hole": 539.14}, "mean_by_the_atom's_neighbours,_or_for_a_hydroxyl's_H_by_its_O's": {"Ga2Zn (10 values)": {"r²SCAN, whole hole": 538.74, "r²SCAN, half a hole": 539.1, "LAK, whole hole": 538.69}, "GaZn3 (5 values)": {"r²SCAN, whole hole": 538.74, "r²SCAN, half a hole": 539.0, "LAK, whole hole": 538.69}, "InGa2 (3 values)": {"r²SCAN, whole hole": 538.54, "r²SCAN, half a hole": 538.81, "LAK, whole hole": 538.51}, "InGa2Zn (4 values)": {"r²SCAN, whole hole": 538.56, "r²SCAN, half a hole": 538.86, "LAK, whole hole": 538.54}, "InGaZn (3 values)": {"r²SCAN, whole hole": 538.62, "r²SCAN, half a hole": 538.93, "LAK, whole hole": 538.57}}}}